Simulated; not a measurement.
{"formula": "YAu2Zn3", "space_group": "P6/mmm", "property": "optical response and colour of a metal", "method": {"name": "r²SCAN", "program": "dft", "known_error": "In our tests on 21 metals, its reflectance near 633 nm missed the measured one by 4 percentage points in the median, but by 19 to 28 in copper, TiN and AuAl₂, and in an earlier test by 38 in VN."}, "notes": ["The spectrum is that of independent particles, without local fields or spin–orbit coupling. The free electrons' damping isn't calculated, but taken as 0.1 eV. The transitions between bands are smeared by 0.1 eV, and their lifetimes, which would smooth peaks and dips, are left out.", "A reflectance is a flat surface's at normal incidence, and the colour is that of its mirror reflection in daylight. They and ε are means over polarisations. The film is free-standing and has that mean ε, and the sunlight is AM1.5G. The sphere is far smaller than the wavelength, and a value for a range is a mean over photon energy. The dip is the lowest clear local minimum from 390 to 750 nm, and its place is only rough.", "r²SCAN puts the filled d bands of Au too high, so any transitions from them begin too low, in a true metal by some tenths of an eV.", "The lowest plasmon is taken as the first energy at which ε₁ rises through zero with an ε₂ under 2, or under 5 if that zero is sharp. The strongest peak of energy loss can lie far higher. Over 8 eV ε₁ often grazes zero, so the plasmon can be many eV wide, and another zero could have counted. Its energy hasn't been tested against measurement."], "structure": {"cell": {"a": 5.29, "c": 4.427}, "sites": [["Y", "1a", 0, 0, 0], ["Au", "2c", "1/3", "2/3", 0], ["Zn", "3g", 0.5, 0, 0.5]], "relaxed_in": "r²SCAN", "starting_structure": "a calculated one from the Open Quantum Materials Database"}, "values": {"unscreened_plasma_energy_of_free_electrons_eV": 4.88, "least_unscreened_plasma_energy_over_polarisations_eV": 4.16, "polarisation_of_plasmon_and_onset": "along c", "lowest_plasmon_eV": 10.22, "interband_onset_eV": null, "reflectance_percent": {"450 nm": 45, "550 nm": 48, "633 nm": 58, "650 nm": 64}, "permittivity_at_633_nm": {"ε1": -6.0, "ε2": 7.9}, "dip_in_reflectance": {"wavelength_nm": 500, "reflectance_percent": 42}, "interband_ε2": {"0.5 eV": 135, "0.75 eV": 79, "1 eV": 38, "1.25 eV": 20, "1.5 eV": 15, "2 eV": 7.8, "3 eV": 12, "5 eV": 8.2}, "plasmonic_quality_−ε1/ε2_at_633_nm": 0.77, "colour_CIELAB": {"L*": 75, "a*": 6, "b*": 3, "C*": 7}, "sunlight_absorbed_by_an_opaque_piece_percent": 33, "daylight_through_a_10_nm_film_percent": 40, "width_of_hyperbolic_range_eV": 0.0, "absorption_of_a_small_sphere_in_water_um2_per_um3": {"400 to 700 nm": 23, "700 to 1350 nm": 4.0}, "mean_interband_ε2_from_800_to_2500_nm": 50}, "ground_state": {"method": "r²SCAN", "program": "dft", "energy_above_hull_meV_per_atom": 0, "magnetic_order": "none"}, "notes_on_the_results": {"notes": ["The free electrons' plasma energy is 4.88 eV (4.2 across c and 6.1 along c). The plasmon is given for light polarised along c, where the crystal conducts best. That polarisation's ε₁ first rises through zero at 2.04 eV, but with an ε₂ of 8.2 that is too damped to count as a plasmon. The lowest zero that is sharp, or has little loss, is the plasmon at 10.22 eV.", "Up to 8 eV, the mean ε₂ of the transitions between bands has a local peak of 12 at 3.1 eV. For light polarised along c, the ε₂ of the transitions between bands is already over 1 at 0.3 eV, the lowest energy that is looked at, so no onset is given. A clear window, in which it stays under 1 just above the plasmon, is looked for only where the plasmon lies under 5 eV.", "At 633 nm, by axis, ε is −7.7 + 8.6i across c and −2.8 + 6.4i along c. Depending on the polarisation, it reflects 64% across c and 47% along c, a contrast of 17 points.", "The absorption of a small sphere of it in water has no strong, clear peak between 0.5 and 5 eV, but rises to 63 μm² per μm³ by 5 eV. The sphere's plasmon needs ε₁ near −3.5 and a small ε₂.", "From 2.44 eV to 3.20 eV, ε₁ is negative for one polarisation and positive for another, and that is the widest of several such stretches. But to count as hyperbolic it has to be larger in size than ε₂ in both, and no such range is 0.05 eV wide. Within that stretch it comes nearest at 2.72 eV, where ε is −1.4 + 11i across c and 1.5 + 12i along c."]}, "run_times": {"this_property": ["r²SCAN single point with independent-particle optics (6 atoms, 640 k-points, 82 bands, k·p interpolation between the k-points): 40 s on 4 vCPUs (AMD EPYC)."]}}